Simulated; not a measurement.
{"formula": "CsK3Br4", "space_group": "Cmmm", "property": "effective masses", "method": {"name": "r²SCAN+rVV10 without spin–orbit coupling or phonons, as the bare bands' conductivity masses, averaged over each edge's carriers at 300 K", "program": "The DFT code and BoltzTraP2 26.3.1", "known_error": "We have no test on bands as narrow as its holes', whose masses depend strongly on the functional, and whose real carriers often hop as small polarons, while in our tests the electrons' masses of 12 semiconductors were 8% off HSE06's."}, "notes": ["A carrier's mass is the harmonic mean over directions.", "The distance to the next band is the least at one k-point, among the states within 0.1 eV of the edge.", "The remaining notes are on the crystal's structure and ground state.", "The gap of a halide in r²SCAN+rVV10 is typically 25 to 35% too narrow, by our tests."], "structure": {"cell": {"a": 9.562, "b": 13.461, "c": 4.733}, "sites": [["Cs", "2a", 0, 0, 0], ["K", "2b", 0.5, 0, 0], ["K", "4f", 0.25, 0.25, 0.5], ["Br", "4h", 0.2697, 0, 0.5], ["Br", "4i", 0, 0.2594, 0]], "relaxed_in": "r²SCAN+rVV10", "starting_structure": "a calculated one from the Alexandria database"}, "values": {"electron_mass_mₑ": 0.39, "electron_density_of_states_mass_mₑ": 0.39, "effective_density_of_conduction_states_at_300_K_per_cm3": 6e+18, "conduction_bottom_at": "Γ", "distance_to_the_next_conduction_band_eV": 0.86, "hole_mass_mₑ": 3.2, "hole_masses_by_direction_mₑ": {"along a": 2.1, "along c": 2.9, "along b": 7.5}, "hole_density_of_states_mass_mₑ": 4.4, "effective_density_of_valence_states_at_300_K_per_cm3": 2.3e+20, "valence_top_at": "Γ", "distance_to_the_next_valence_band_eV": 0.0}, "ground_state": {"method": "r²SCAN+rVV10", "program": "dft", "energy_above_hull_meV_per_atom": 27, "magnetic_order": "none"}, "run_times": {"this_property": ["r²SCAN+rVV10 single point with band energies, 2 runs (8 atoms, 32 k-points): 10 s (bands at 21 k-points) and 13 s (bands at 42 k-points) on 4 vCPUs (Intel Xeon).", "r²SCAN+rVV10 single point with band energies, 4 runs (8 atoms, 32 k-points): from 6 s (bands at 256 k-points) to 33 s (bands at 320 k-points) on 16 vCPUs (Intel Xeon), summing to 64 s.", "BoltzTraP2, band interpolation and Boltzmann transport (8 atoms, 10 bands, 518 irreducible k-points): 16 s on 4 vCPUs (AMD EPYC).", "Together these used 20 vCPU-minutes."]}}